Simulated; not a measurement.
{"material": "amorphous SiO₂/largely crystalline HfO₂ with an oxide layer of 75% Ce and 25% Lu", "family": "dipole layers between amorphous silica and largely crystalline hafnia", "design": {"dopant": "Lu", "codopant": "Ce", "share": 75}, "added_cations_1e14_per_cm2": {"Ce": 5.44, "Lu": 1.81}, "method": "Learned potentials made this structure. NEP89 quenched the two films, and PET-MAD relaxed them, and then, with every mass set to 25 u, melted the middle of the stack at 5000 K, held it at 3200 K for 4.5 ps, cooled it to 1400 K in 9 ps and then to 100 K, and relaxed it. r²SCAN at 500 eV (PAW, Γ point, dipole correction) then relaxed it for up to 12 steps, towards 0.12 eV/Å. Atoms tagged 0 stayed where the potentials put them, and those tagged 2 moved as one body. The undoped stacks' and crystalline oxides' values were calculated beforehand in the DFT code, with the same PAW files. A threshold shift is the vacuum step of a blank, which is the same stack with a layer of HfO₂, less this stack's.", "check_against_measurements": "This method missed its check: for six elements, differences between mean shifts were 0.32 V off, where 0.25 was allowed and predicting no change gives 0.44. That supports a large change's direction, and not its size. The other quantities are unchecked. No measured shift was compared for Ce. No measured shift was compared for Lu.", "limits": "There is no silicon channel, gate metal or fixed charge, and the layer was put at the interface by hand. The potentials have no explicit long-range electrostatics. PET-MAD's energies favour large dipoles more than r²SCAN's do, so it probably exaggerates differences between layers. The slab's free faces can set its gap. The melt's height is fixed by an assumed volume for each oxide, which the added thickness mostly repeats.", "note": "This is one small glass. Its step scatters from glass to glass by 0.6 to 1.2 V, depending on the layer, so only the mean of many is a prediction. A state's shares are as the DFT code divides it among the atoms, and another division would give other shares.", "zero_of_the_shifts": "The blank only adds HfO₂ to HfO₂, which should shift nothing, yet its vacuum step lies 0.26 ± 0.05 V from that of the stack with no layer, for an unknown cause. So the zero of these shifts is unsure by about that much, and those from the blank were mostly more negative than the measured ones.", "threshold_shift_of_all_cells_V": {"mean": -0.427, "standard_error": 0.062, "cells": 127, "mean_from_the_stack_with_no_layer": -0.159}, "r2SCAN": {"vacuum_step_hafnia_less_silica_eV": -1.483, "slab_gap_eV": 1.158, "highest_filled_state_shares": {"O": 0.86, "Si": 0.02, "Hf": 0.01, "Ce": 0.01, "Lu": 0.09}, "lowest_empty_state_shares": {"O": 0.04, "Si": 0.0, "Hf": 0.0, "Ce": 0.96, "Lu": 0.0}, "threshold_shift_V": -0.194, "largest_force_left_eV_per_angstrom": 0.533, "dopants": {"Ce": {"effective_coordination_number": 4.92, "oxygen_bond_angstrom": 2.224, "share_of_its_oxygens_on_Si": 0.33, "share_of_its_oxygens_on_Hf": 0.76}, "Lu": {"effective_coordination_number": 4.5, "oxygen_bond_angstrom": 2.117, "share_of_its_oxygens_on_Si": 0.6, "share_of_its_oxygens_on_Hf": 0.3}}, "Si_O_Si_bridges": 41, "oxygens_on_one_Si": 14, "O_O_bonds": 0}, "structure_from_the_learned_potentials": {"cell_angstrom": [10.5, 10.5, 29.0], "elements": "O O O O Si O O Si Si Si O O Si O O O O Si Si O O O O O Si Si O Si O O O O O Si Si Si O Si Si Si Si O O O O O O Si O O O O O O O O O O Si Si Si O O Si O O Si O O O Si O O O Hf O O Hf O O O Hf O O Hf O Hf Hf O O O O Hf Hf Hf O O O Hf Hf O O O O O O O Hf Hf Hf Hf O O Hf Hf O O O O Hf O O Hf Hf O Hf O Hf O O O Hf O O O O O O Hf O O O O O O Ce O O O Ce O Ce O Ce O O Lu O O O O O Lu O O Ce Ce", "tags": "01001011111001110110111010011010100000000111001001101010000100000110111021211212122221222112111221122222221111111222111112112112121212122222121111111111111111111111111", "positions_angstrom": [[6.782, 2.084, 7.397], [8.789, 8.78, 10.671], [2.41, 1.189, 8.194], [6.141, 0.869, 5.157], [3.015, 8.93, 10.397], [6.708, 7.78, 6.426], [8.701, 5.274, 16.612], [9.371, 2.184, 11.201], [0.048, 4.456, 9.548], [8.942, 4.072, 15.518], [7.495, 2.74, 17.993], [4.824, 8.987, 5.278], [7.979, 6.825, 6.844], [9.663, 2.753, 16.113], [5.054, 5.577, 10.035], [0.32, 5.382, 10.797], [10.348, 5.186, 8.079], [2.388, 2.351, 9.373], [8.067, 7.62, 9.747], [9.706, 1.882, 7.799], [1.063, 3.237, 9.224], [6.356, 9.932, 11.982], [8.135, 6.299, 10.638], [5.014, 4.557, 7.594], [5.408, 0.41, 11.076], [10.426, 5.354, 6.464], [1.465, 5.712, 6.012], [1.398, 1.289, 12.166], [2.076, 9.391, 9.213], [2.702, 5.34, 8.289], [9.194, 3.554, 10.319], [10.083, 3.88, 5.907], [8.273, 1.535, 12.248], [9.359, 0.531, 8.634], [7.016, 2.098, 5.784], [4.957, 0.007, 5.885], [5.346, 5.989, 5.335], [6.513, 0.741, 8.254], [1.21, 9.049, 7.917], [5.143, 7.518, 5.945], [9.977, 2.309, 6.253], [6.452, 7.929, 9.612], [0.619, 10.465, 12.634], [0.226, 2.452, 12.111], [9.336, 6.486, 5.968], [7.905, 10.429, 8.272], [3.679, 3.354, 9.452], [2.366, 6.455, 7.162], [0.948, 1.643, 5.918], [4.078, 10.13, 10.751], [6.128, 1.024, 9.787], [7.331, 5.355, 7.033], [2.221, 8.468, 11.664], [8.602, 1.874, 5.444], [2.214, 1.489, 10.763], [1.222, 7.476, 7.708], [6.362, 3.542, 5.384], [3.753, 7.246, 6.808], [2.174, 0.802, 6.598], [5.293, 7.146, 10.413], [5.979, 4.816, 6.314], [10.334, 9.829, 8.193], [5.356, 10.391, 7.483], [4.13, 4.898, 8.91], [1.809, 9.721, 6.57], [3.921, 7.735, 9.811], [5.831, 8.685, 13.003], [3.577, 0.885, 5.778], [9.582, 0.924, 10.192], [5.463, 7.429, 12.011], [3.886, 2.539, 12.794], [8.545, 7.534, 8.163], [7.585, 5.879, 22.016], [5.402, 10.02, 16.904], [2.333, 6.998, 22.313], [2.256, 2.155, 20.26], [1.986, 9.589, 19.281], [9.335, 1.746, 22.314], [0.897, 7.731, 17.353], [7.583, 8.405, 21.824], [5.12, 1.765, 11.997], [4.083, 4.414, 23.413], [4.075, 3.157, 21.83], [5.833, 8.37, 23.776], [2.333, 1.749, 22.314], [3.908, 4.854, 16.516], [5.835, 6.996, 22.308], [4.082, 9.663, 23.411], [2.336, 5.564, 23.843], [6.397, 0.619, 14.719], [7.126, 8.45, 13.955], [0.58, 8.404, 21.827], [7.634, 3.543, 19.846], [0.706, 7.886, 19.39], [4.152, 2.971, 19.754], [5.836, 5.562, 23.837], [0.581, 3.155, 21.832], [6.208, 9.811, 19.568], [2.543, 5.895, 17.777], [5.834, 1.747, 22.313], [9.334, 3.119, 23.785], [2.331, 8.371, 23.782], [5.833, 0.311, 23.839], [2.334, 0.313, 23.841], [4.083, 0.632, 22.021], [7.583, 3.154, 21.829], [7.904, 0.287, 17.377], [10.178, 6.621, 15.941], [7.361, 8.177, 19.45], [9.342, 1.746, 17.867], [6.122, 0.918, 18.292], [2.421, 7.192, 20.214], [9.153, 8.341, 16.225], [0.583, 9.66, 23.412], [7.584, 9.659, 23.41], [9.334, 0.309, 23.841], [0.117, 0.172, 17.772], [2.398, 9.537, 15.176], [5.84, 7.172, 20.175], [7.385, 9.386, 15.96], [0.786, 5.817, 18.933], [7.584, 0.63, 22.023], [1.947, 0.979, 18.51], [6.814, 2.422, 13.549], [9.333, 8.368, 23.779], [0.706, 4.008, 19.822], [1.349, 5.41, 16.184], [7.585, 4.413, 23.409], [5.179, 2.295, 16.992], [9.332, 5.562, 23.838], [5.992, 2.03, 20.194], [0.584, 4.411, 23.416], [4.026, 1.069, 18.896], [5.832, 3.122, 23.781], [5.737, 4.319, 19.083], [0.584, 0.628, 22.021], [0.586, 5.877, 22.023], [2.332, 3.121, 23.786], [9.336, 6.996, 22.31], [4.075, 8.407, 21.827], [9.295, 7.65, 19.992], [4.083, 5.881, 22.022], [7.406, 3.524, 15.165], [0.459, 7.752, 14.426], [9.28, 4.566, 19.941], [4.24, 0.508, 15.427], [3.162, 3.899, 12.472], [2.838, 4.375, 19.114], [9.706, 4.955, 14.338], [8.976, 9.71, 12.588], [0.627, 2.667, 18.388], [5.941, 4.212, 16.897], [2.487, 1.136, 16.616], [2.645, 4.509, 14.622], [8.995, 1.914, 19.956], [3.802, 7.415, 17.891], [9.059, 5.17, 12.048], [9.032, 10.274, 14.601], [4.739, 2.79, 14.191], [3.226, 6.208, 14.071], [2.669, 1.489, 13.242], [7.046, 8.042, 17.535], [2.502, 8.115, 13.619], [4.515, 9.133, 13.797], [7.418, 3.942, 12.561], [4.091, 8.652, 19.486], [0.45, 9.724, 15.766]]}, "structure_after_r2SCAN": {"cell_angstrom": [10.5, 10.5, 29.0], "elements": "O O O O Si O O Si Si Si O O Si O O O O Si Si O O O O O Si Si O Si O O O O O Si Si Si O Si Si Si Si O O O O O O Si O O O O O O O O O O Si Si Si O O Si O O Si O O O Si O O O Hf O O Hf O O O Hf O O Hf O Hf Hf O O O O Hf Hf Hf O O O Hf Hf O O O O O O O Hf Hf Hf Hf O O Hf Hf O O O O Hf O O Hf Hf O Hf O Hf O O O Hf O O O O O O Hf O O O O O O Ce O O O Ce O Ce O Ce O O Lu O O O O O Lu O O Ce Ce", "tags": "01001011111001110110111010011010100000000111001001101010000100000110111021211212122221222112111221122222221111111222111112112112121212122222121111111111111111111111111", "positions_angstrom": [[6.782, 2.084, 7.397], [8.701, 8.964, 10.543], [2.41, 1.189, 8.194], [6.141, 0.869, 5.157], [3.017, 9.081, 10.409], [6.708, 7.78, 6.426], [8.659, 5.763, 16.402], [9.302, 2.34, 11.121], [0.104, 4.469, 9.498], [8.885, 4.579, 15.265], [7.63, 3.372, 17.646], [4.824, 8.987, 5.278], [7.979, 6.825, 6.844], [9.665, 3.263, 15.75], [5.044, 5.615, 10.028], [0.448, 5.429, 10.705], [10.348, 5.186, 8.079], [2.394, 2.362, 9.339], [8.012, 7.728, 9.701], [9.706, 1.882, 7.799], [1.09, 3.252, 9.145], [6.336, 10.066, 11.895], [8.179, 6.494, 10.681], [5.014, 4.557, 7.594], [5.396, 0.569, 11.011], [10.426, 5.354, 6.464], [1.465, 5.712, 6.012], [1.339, 1.471, 12.142], [2.102, 9.397, 9.176], [2.702, 5.34, 8.289], [9.219, 3.664, 10.171], [10.083, 3.88, 5.907], [8.181, 1.671, 12.129], [9.359, 0.531, 8.634], [7.016, 2.098, 5.784], [4.957, 0.007, 5.885], [5.346, 5.989, 5.335], [6.513, 0.741, 8.254], [1.21, 9.049, 7.917], [5.143, 7.518, 5.945], [9.977, 2.309, 6.253], [6.384, 7.951, 9.56], [0.547, 10.718, 12.758], [0.158, 2.628, 12.037], [9.336, 6.486, 5.968], [7.905, 10.429, 8.272], [3.697, 3.347, 9.454], [2.366, 6.455, 7.162], [0.948, 1.643, 5.918], [4.108, 10.281, 10.582], [6.182, 1.158, 9.762], [7.331, 5.355, 7.033], [2.168, 8.905, 11.712], [8.602, 1.874, 5.444], [2.142, 1.526, 10.732], [1.222, 7.476, 7.708], [6.362, 3.542, 5.384], [3.753, 7.246, 6.808], [2.174, 0.802, 6.598], [5.272, 7.179, 10.446], [5.979, 4.816, 6.314], [10.334, 9.829, 8.193], [5.356, 10.391, 7.483], [4.13, 4.898, 8.91], [1.809, 9.721, 6.57], [3.841, 7.759, 10.025], [5.857, 8.828, 12.935], [3.577, 0.885, 5.778], [9.564, 1.002, 10.193], [5.575, 7.501, 12.027], [3.841, 2.793, 12.633], [8.545, 7.534, 8.163], [7.741, 6.653, 21.6], [5.451, 10.688, 16.715], [2.489, 7.772, 21.897], [2.411, 2.924, 19.805], [2.101, 10.312, 18.899], [9.491, 2.52, 21.898], [1.047, 8.401, 17.003], [7.739, 9.179, 21.408], [5.065, 1.922, 11.914], [4.239, 5.188, 22.997], [4.231, 3.931, 21.414], [5.99, 9.144, 23.36], [2.489, 2.523, 21.898], [4.09, 5.67, 16.189], [5.991, 7.77, 21.892], [4.239, 10.437, 22.995], [2.492, 6.338, 23.427], [6.462, 1.016, 14.529], [7.169, 8.722, 13.882], [0.736, 9.178, 21.411], [7.828, 4.285, 19.467], [0.845, 8.629, 19.043], [4.31, 3.678, 19.261], [5.993, 6.336, 23.42], [0.738, 3.929, 21.416], [6.372, 10.58, 19.278], [2.688, 6.702, 17.46], [5.991, 2.521, 21.897], [9.49, 3.893, 23.368], [2.487, 9.145, 23.366], [5.99, 1.085, 23.423], [2.491, 1.087, 23.424], [4.239, 1.406, 21.604], [7.739, 3.928, 21.412], [8.021, 0.833, 17.15], [10.226, 7.124, 15.839], [7.513, 8.944, 19.134], [9.454, 2.345, 17.57], [6.244, 1.644, 17.987], [2.572, 7.887, 19.753], [9.183, 8.812, 16.126], [0.74, 10.434, 22.995], [7.74, 10.433, 22.993], [9.491, 1.083, 23.425], [0.27, 0.818, 17.399], [2.432, 9.992, 15.067], [5.972, 7.962, 19.795], [7.397, 9.907, 15.778], [0.866, 6.521, 18.499], [7.74, 1.404, 21.606], [2.088, 1.68, 18.127], [6.785, 2.751, 13.446], [9.489, 9.142, 23.363], [0.887, 4.71, 19.398], [1.488, 6.01, 15.906], [7.742, 5.187, 22.993], [5.136, 3.319, 17.158], [9.489, 6.336, 23.422], [6.129, 2.788, 19.791], [0.74, 5.185, 23.0], [4.14, 1.61, 18.61], [5.989, 3.896, 23.365], [6.031, 5.205, 18.832], [0.74, 1.402, 21.605], [0.742, 6.651, 21.606], [2.489, 3.895, 23.37], [9.492, 7.77, 21.893], [4.231, 9.181, 21.41], [9.439, 8.36, 19.627], [4.239, 6.655, 21.605], [7.327, 4.069, 14.954], [0.399, 8.193, 14.258], [9.476, 5.261, 19.566], [4.172, 0.831, 15.138], [3.109, 4.132, 12.289], [3.013, 5.157, 18.741], [9.684, 5.483, 14.153], [8.888, 9.948, 12.416], [0.738, 3.354, 17.965], [6.137, 5.138, 16.709], [2.7, 1.93, 16.244], [2.775, 4.839, 14.53], [9.183, 2.601, 19.614], [3.933, 8.234, 17.448], [9.242, 5.342, 11.962], [8.947, 10.654, 14.427], [4.721, 3.111, 14.007], [3.203, 6.453, 13.678], [2.646, 1.746, 13.164], [6.984, 8.587, 17.28], [2.509, 8.403, 13.619], [4.553, 9.322, 13.723], [7.626, 4.076, 12.346], [4.274, 9.468, 19.065], [0.369, 10.223, 15.462]]}, "run_times": ["melt and quench of 2 cells with the learned potential PET-MAD, 64 runs (167 atoms): 2,022 to 11,481 s each on 4 vCPUs (AMD EPYC, Intel Xeon).", "r²SCAN relaxation, 128 runs (167 atoms): 419 to 11,751 s each on 16 vCPUs (AMD EPYC, Intel Xeon).", "HSE06 single point, 4 runs (167 atoms): 603 to 1,278 s each on 16 vCPUs (AMD EPYC, Intel Xeon)."]}